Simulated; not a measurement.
{"formula": "La2In8Sn", "space_group": "P4/mmm", "property": "Mössbauer parameters", "of": {"nucleus": "119Sn"}, "method": {"name": "r²SCAN", "program": "dft", "known_error": "In our tests its isomer shifts missed 27 measured ones by 0.12 mm/s on average, and its splittings were typically a quarter off, and too large for tin(II)."}, "notes": ["The parameters are for atoms at rest. Velocities are for the γ ray of 23.87 keV. The splitting has the sign of eQVzz, for the excited level's tabulated quadrupole moment Q of −132 mb (Stone, IAEA, INDC(NDS)-0833, 2021).", "The isomer shift is against CaSnO₃ or SnO₂, from the density at the nucleus by a straight line that is fitted to the measured shifts of 27 sites. How well it ranks similar crystals hasn't been tested.", "Spin–orbit coupling is left out, which can move the gradients at and beside In and Sn. In our tests it moved some heavy elements' by next to nothing, and Bi's in Bi₂Se₃ by over half."], "structure": {"cell": {"a": 4.692, "c": 14.05}, "sites": [["La", "2g", 0, 0, 0.3267], ["In", "2e", 0, 0.5, 0.5], ["In", "2h", 0.5, 0.5, 0.3331], ["In", "4i", 0, 0.5, 0.1498], ["Sn", "1a", 0, 0, 0]], "relaxed_in": "r²SCAN", "starting_structure": "a calculated one from the Alexandria database"}, "values": {"sites": {"Sn": {"isomer_shift_mm_per_s": 2.68, "quadrupole_splitting_mm_per_s": -0.84, "Vzz_1e21_V_per_m2": 10.1, "asymmetry": 0, "Vzz_axis": "along c"}}}, "ground_state": {"method": "r²SCAN", "program": "dft", "energy_above_hull_meV_per_atom": 83, "magnetic_order": "none"}, "notes_on_the_results": {"notes": ["By Löwdin's projections, Sn's valence shell holds 1.50 s and 2.43 p electrons, of which the p orbital along the axis of Vzz holds 0.72 electrons, and the two across it 0.85 each on average. These counts move charge from anions to cations, so they compare only between sites with like neighbours, and to about 0.03 electron. In our tests an imbalance of under 0.2 electron followed the gradient poorly. In a few test crystals an s electron was worth about +3.6 mm/s of shift, and a p electron −0.4."]}, "run_times": {"this_property": ["r²SCAN single point with electric field gradients (11 atoms, 588 k-points): 27 s on 16 vCPUs (Intel Xeon).", "r²SCAN single point with electric field gradients (11 atoms, 288 k-points): 26 s on 4 vCPUs (Intel Xeon).", "r²SCAN single point (11 atoms, 288 k-points): 41 s on 4 vCPUs (Intel Xeon).", "Together these used 12 vCPU-minutes."]}}